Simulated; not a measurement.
{"film": "amorphous In–Ga oxide (In:Ga = 1:2)", "defect": "an oxygen vacancy", "method": "Plane-wave PAW DFT in VASP 6.6.1, with the potentials In_d, Ga_d_GW, Zn, O and H, at 450 eV, in a periodic amorphous cell of about 72 metal atoms, made self-consistent at the one k-point (¼, ¼, ¼). Each run begins with a rough one in PBEsol, which in a charged cell gives a BRMIX warning, as it starts from neutral atoms. Every run is a single point at a structure that r²SCAN relaxed in our DFT code, in a cell that a learned potential had quenched. A defect's structure is a minimum from a search about one site. It needn't be the lowest there, nor its charge the stable one. The cell has one defect for about 100 O, and a uniform background cancels any charge. Its O are matched to the perfect film's by the least movement, which also names any vacant site, and a distance from the defect is from the nearest of that site and its H. r²SCAN and LAK are meta-GGAs, and HSE06 is a screened hybrid. A hyperfine coupling, as ESR or ENDOR sees it, is between the cell's one unpaired electron and a nucleus, with the atoms at rest, scalar relativity and no spin–orbit coupling. It has an isotropic (Fermi contact) part and a dipolar one, and its principal values include both. The core's polarisation is included for O, and left out for the metals. The nuclear g-factors are 5.586 for ¹H, −0.758 for ¹⁷O, 1.231 for ¹¹⁵In, 1.344 for ⁶⁹Ga and 0.350 for ⁶⁷Zn, from PySCF's table. An atom's spin is that within its own sphere, so the atoms' spins add up to less than one, and H's small sphere holds only about 37% of a neutral H atom's. The spread is the share of the atoms over which the spin lies, by the participation ratio of their spins' sizes. The pattern's standard deviation is that in field of all the ESR lines together, resolved splittings included, from the couplings of all the cell's In, Ga and H, taken as those isotopes, over all directions, at a g of 2 and in a much greater field. It isn't one line's width, and where one nucleus gives most of it, ESR may see separate lines. In, Ga and Zn count as bonded to O within 2.65, 2.35 and 2.5 Å, and to H within 2.45, 2.2 and 2.25, and H to O within 1.3.", "film's_making": "The film is modelled by 8 cubic, periodic and stoichiometric cells of 180 atoms, with no surface and no hydrogen of their own. A learned potential cooled each from a melt, at 10 K/ps from 1,900 to 700 K, at no pressure. r²SCAN relaxed the cells to zero pressure, though a cube keeps a shear stress of about 1 GPa, and aged them: it put a vacancy (neutral, and +2) or a proton at each O, or a hydride beside each metal atom, relaxed, undid that and relaxed again, and kept any form that was over 0.04 eV lower with no O–O or metal–metal bond. A wider search can still find lower ones. A sputtered or ALD film isn't made so, and its structure may differ.", "known_errors": "Such a form is almost never the stable one, and many sites have none. Of about 2,100, 99% lay over the mean of the two neighbouring charges in HSE06, and a neutral H atom by 1.7 to 3.2 eV. In eight small radicals in r²SCAN, each element's largest principal values were on average within 3% of those of PySCF with all electrons. In another, whose spin lies in a p orbital of O, r²SCAN's isotropic part there was 50% too large, and HSE06's 4%. At a Zn with spin in its d shell, the core's term that is left out can exceed the isotropic coupling. In six defects' cells in r²SCAN, four k-points moved the largest isotropic coupling by at most 3%, though in three the gap closed, so a larger cell, which wasn't tried, might not hold the electron so. LAK's and HSE06's values are at r²SCAN's structure, and would differ at their own. No second code has repeated a film.", "lab_check": "Against the largest principal values at ten nuclei, of interstitial Zn in ZnSe, H in CaF₂, muonium in MgO and the radicals ZnH, GaO and InO, HSE06's median miss was 5%, with eight within 30%, which passes our bars of 15% and three quarters. r²SCAN's was 5%, and LAK's 6%. But the only Ga and In among them, in GaO and InO, were 46 and 68% too small in HSE06, 30 and 44% in r²SCAN, and 10 and 12% in LAK. We found no measured coupling of a vacancy, or in a film.", "series": "Hyperfine couplings: oxygen vacancies in amorphous In–Ga oxide (In:Ga = 1:2)", "cell": {"name": "cell 6, site 135", "atoms_with_no_defect": "In24 Ga48 O108", "side_Å": 13.07, "film's_density_g/cm³": 5.82}, "charge": "+1", "metals_about_the_vacant_site_in_the_perfect_film": "Ga3", "atoms_within_4_Å_of_the_defect_or_described_below,_by_their_numbers_in_this_cell,_xyz_in_Å": "the vacant site: 0.00 0.00 0.00; Ga 31: 0.14 -0.45 1.58; Ga 69: 0.58 -1.20 -1.19; O 171: -1.13 1.02 1.15; Ga 54: -1.80 0.92 -0.59; O 157: -1.06 -0.50 -1.90; O 123: -0.11 2.40 -0.89; O 108: -1.17 -1.82 1.59; O 150: 2.15 -0.52 -1.73; O 105: 1.87 -0.81 2.08; O 130: 0.52 -2.85 -0.41; In 5: 2.11 2.28 -0.49; O 113: -3.29 -0.28 -0.55; O 98: -0.38 0.06 3.38; O 142: 1.34 2.81 1.39; Ga 27: -1.47 -3.22 0.44; Ga 57: -2.74 -1.51 -1.81; Ga 41: -1.24 1.80 3.05; Ga 30: 3.50 -0.51 1.29; O 129: -2.56 2.12 -1.84; In 16: -0.64 3.70 0.82; O 72: 3.71 1.20 0.50; Ga 50: -0.94 3.00 -2.41; In 11: 4.02 -1.68 -1.91", "about_this_form": ["In r²SCAN this form's highest filled level lies over the conduction edge or within 0.6 eV of it, so in a larger cell the band may take its electrons."], "electrons": "one more than O²⁻, OH⁻, H⁻ and H₂ need", "spin's_spread": {"r²SCAN": 0.065, "LAK": 0.06, "HSE06": 0.054}, "atom_with_the_most_spin_in_its_sphere": {"r²SCAN": "Ga 69", "LAK": "Ga 69", "HSE06": "Ga 69"}, "nuclei,_which_are_any_H_and_the_atoms_with_the_most_spin_or_contact_density": [{"nucleus": "⁶⁹Ga of atom 69", "neighbours": "O at 1.79, 1.82 and 1.91 Å; nearest metal Ga at 2.91 Å", "from_the_defect_Å": 1.79, "in_the_perfect_film": "O at 1.81, 1.85, 1.87 and 1.92 Å; nearest metal Ga at 3.09 Å", "moved_from_there_Å": 0.2, "spin_in_s,_p_and_d": {"r²SCAN": "0.041 0.051 0.018", "LAK": "0.041 0.053 0.018", "HSE06": "0.043 0.056 0.020"}, "isotropic_coupling_MHz": {"r²SCAN": 799, "LAK": 788, "HSE06": 816}, "principal_values_MHz": {"r²SCAN": [757, 759, 881], "LAK": [741, 743, 882], "HSE06": [771, 773, 903]}}, {"nucleus": "⁶⁹Ga of atom 31", "neighbours": "O at 1.83, 1.89, 1.94 and 1.99 Å; nearest metal Ga at 2.91 Å", "from_the_defect_Å": 1.65, "in_the_perfect_film": "O at 1.80, 1.85, 1.86 and 1.90 Å; nearest metal In at 2.97 Å", "moved_from_there_Å": 0.34, "spin_in_s,_p_and_d": {"r²SCAN": "0.039 0.044 0.016", "LAK": "0.040 0.046 0.016", "HSE06": "0.041 0.048 0.018"}, "isotropic_coupling_MHz": {"r²SCAN": 750, "LAK": 770, "HSE06": 773}, "principal_values_MHz": {"r²SCAN": [712, 718, 819], "LAK": [727, 733, 849], "HSE06": [733, 739, 847]}}, {"nucleus": "¹⁷O of atom 105", "neighbours_(and_how_many_O_each_metal_has)": "Ga at 1.83 Å (4 O), Ga at 1.84 Å (4 O), In at 2.46 Å (6 O)", "from_the_defect_Å": 2.91, "in_the_perfect_film": "Ga at 1.80 Å (4 O), Ga at 1.85 Å (4 O), In at 2.39 Å (6 O)", "moved_from_there_Å": 0.28, "spin_in_s,_p_and_d": {"r²SCAN": "0.007 0.052 0.000", "LAK": "0.007 0.057 0.000", "HSE06": "0.007 0.051 0.000"}, "isotropic_coupling_MHz": {"r²SCAN": -59.5, "LAK": -61.2, "HSE06": -59.4}, "principal_values_MHz": {"r²SCAN": [-49.1, -49.3, -80.1], "LAK": [-50.8, -50.9, -82.0], "HSE06": [-48.7, -49.2, -80.4]}}, {"nucleus": "¹⁷O of atom 130", "neighbours_(and_how_many_O_each_metal_has)": "Ga at 1.82 Å (3 O), Ga at 1.88 Å (4 O), Ga at 2.19 Å (5 O)", "from_the_defect_Å": 2.92, "in_the_perfect_film": "Ga at 1.85 Å (4 O), Ga at 1.86 Å (4 O), Ga at 2.28 Å (5 O)", "moved_from_there_Å": 0.13, "spin_in_s,_p_and_d": {"r²SCAN": "0.006 0.049 0.000", "LAK": "0.006 0.052 0.000", "HSE06": "0.006 0.048 0.000"}, "isotropic_coupling_MHz": {"r²SCAN": -50.9, "LAK": -52.3, "HSE06": -51.2}, "principal_values_MHz": {"r²SCAN": [-40.5, -40.9, -71.3], "LAK": [-41.9, -42.5, -72.5], "HSE06": [-40.8, -41.1, -71.7]}}, {"nucleus": "¹¹⁵In of atom 5", "neighbours": "O at 2.09, 2.10, 2.18, 2.26 and 2.27 Å; nearest metal Ga at 3.04 Å", "from_the_defect_Å": 3.14, "in_the_perfect_film": "O at 2.11, 2.12, 2.17, 2.21 and 2.31 Å; nearest metal Ga at 3.06 Å", "moved_from_there_Å": 0.13, "spin_in_s,_p_and_d": {"r²SCAN": "0.004 0.001 0.001", "LAK": "0.003 0.001 0.001", "HSE06": "0.004 0.001 0.001"}, "isotropic_coupling_MHz": {"r²SCAN": 125, "LAK": 87, "HSE06": 105}, "principal_values_MHz": {"r²SCAN": [123, 123, 128], "LAK": [85, 85, 90], "HSE06": [103, 103, 110]}}, {"nucleus": "¹¹⁵In of atom 11", "neighbours": "O at 2.09, 2.15, 2.17, 2.18, 2.20 and 2.30 Å; nearest metal In at 3.04 Å", "from_the_defect_Å": 4.76, "in_the_perfect_film": "O at 2.11, 2.14, 2.15, 2.18, 2.21 and 2.28 Å; nearest metal In at 3.04 Å", "moved_from_there_Å": 0.05, "spin_in_s,_p_and_d": {"r²SCAN": "0.004 0.001 0.001", "LAK": "0.003 0.001 0.001", "HSE06": "0.003 0.001 0.001"}, "isotropic_coupling_MHz": {"r²SCAN": 109, "LAK": 84, "HSE06": 90}, "principal_values_MHz": {"r²SCAN": [107, 108, 112], "LAK": [82, 83, 87], "HSE06": [88, 89, 93]}}], "ESR_pattern's_standard_deviation_mT": {"whole": {"r²SCAN": 51.7, "LAK": 48.5, "HSE06": 50.1}, "without_the_nucleus_that_adds_most": {"r²SCAN": 40.6, "LAK": 36.8, "HSE06": 38.0}}, "run_times": ["r²SCAN single point with spin, and hyperfine couplings, in VASP (179 atoms): 1,634 s on 16 vCPUs (Intel Xeon).", "LAK single point with spin, and hyperfine couplings, in VASP (179 atoms): 3,047 s on 16 vCPUs (AMD EPYC).", "HSE06 single point with spin, and hyperfine couplings, in VASP (179 atoms): 4,040 s on 32 vCPUs (AMD EPYC)."]}